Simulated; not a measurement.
{"formula": "Tl3SrMn2Cl9", "space_group": "P-3m1", "property": "electric field gradients and quadrupole couplings", "method": {"name": "r²SCAN+U+rVV10 (U = 1.7 eV on Mn)", "program": "dft", "known_error": "In our tests on 74 crystals, none a known magnet or with a U, 83 quadrupole couplings lay typically 10% from the measured ones, but small ones can be far off, and in four salts with nearly degenerate d orbitals Fe's Mössbauer splittings were mostly 1.6 to 3 times too large."}, "notes": ["The gradients are for atoms at rest. Vzz is the tensor's principal value of largest size. A coupling is the size of eQVzz/h, for the isotope's tabulated quadrupole moment Q (Stone, IAEA, INDC(NDS)-0833, 2021). A site's number counts its element's sites in the structure's order.", "Spin–orbit coupling is left out, which can move the gradients at and beside Tl. In our tests it moved some heavy elements' by next to nothing, and Bi's in Bi₂Se₃ by over half.", "We haven't compared a gradient at Tl1 and Tl2 with measurement, so the known error doesn't cover it.", "The gradients are those of the magnetic state, whose order, uneven filling of the orbitals or slight distortion can give a site a gradient or an asymmetry that the structure's symmetry forbids. Where it makes a site's atoms differ, the largest is given. An NQR line leaves out the hyperfine field of that order, which would split it.", "The remaining notes are on the crystal's structure and ground state.", "In our tests on five chlorides and bromides, the gap in r²SCAN with a U was up to 1.5 eV too narrow.", "With spin–orbit coupling a gap in r²SCAN+U+rVV10 is usually too narrow, so it needn't be nearer the real one than the gap without.", "r²SCAN+U+rVV10 can choose the wrong magnetic order, or give one to a crystal that really has none."], "values": {"sites": {"Tl1": {"Vzz_1e21_V_per_m2": -1.88, "asymmetry": 0.0}, "Tl2": {"Vzz_1e21_V_per_m2": -0.89, "asymmetry": 0.0}, "Sr": {"Vzz_1e21_V_per_m2": -4.53, "asymmetry": 0.0, "isotope": "87Sr", "quadrupole_coupling_size_MHz": 33.4, "highest_NQR_line_MHz": 5.57}, "Mn": {"Vzz_1e21_V_per_m2": 0.5, "asymmetry": 0.0, "isotope": "55Mn", "quadrupole_coupling_size_MHz": 4.02, "highest_NQR_line_MHz": 1.21}, "Cl1": {"Vzz_1e21_V_per_m2": 7.01, "asymmetry": 0.5, "Vzz_axis": "towards a neighbouring Mn", "isotope": "35Cl", "quadrupole_coupling_size_MHz": 13.9, "highest_NQR_line_MHz": 7.21}, "Cl2": {"Vzz_1e21_V_per_m2": 5.23, "asymmetry": 0.31, "Vzz_axis": "towards a neighbouring Mn", "isotope": "35Cl", "quadrupole_coupling_size_MHz": 10.3, "highest_NQR_line_MHz": 5.24}}}, "structure": {"cell": {"a": 7.192, "c": 9.427}, "sites": [["Tl", "1a", 0, 0, 0], ["Tl", "2d", "1/3", "2/3", 0.2671], ["Sr", "1b", 0, 0, 0.5], ["Mn", "2d", "1/3", "2/3", 0.8393], ["Cl", "3e", 0.5, 0, 0], ["Cl", "6i", 0.1688, 0.8312, 0.6971]], "relaxed_in": "r²SCAN+U+rVV10 (U = 1.7 eV on Mn)", "starting_structure": "a calculated one from the Alexandria database"}, "ground_state": {"method": "r²SCAN+U+rVV10", "program": "dft", "energy_above_hull_meV_per_atom": 58, "magnetic_order": "antiferromagnetic"}, "notes_on_the_results": {"notes": ["By Löwdin's projections, Cl1's p orbital along the axis of Vzz holds 1.83 electrons, and the two across it 1.87 each on average; Cl2's p orbital along the axis of Vzz holds 1.81 electrons, and the two across it 1.88 each on average. These counts move charge from anions to cations, so they compare only between sites with like neighbours, and to about 0.03 electron. In our tests an imbalance of under 0.2 electron followed the gradient poorly."]}, "run_times": {"this_property": ["r²SCAN+U+rVV10 single point with electric field gradients (15 atoms, 108 k-points, spin-polarised): 40 s on 16 vCPUs (Intel Xeon).", "r²SCAN+U+rVV10 single point (15 atoms, 108 k-points, spin-polarised): 46 s on 16 vCPUs (Intel Xeon).", "Together these used 23 vCPU-minutes."]}}